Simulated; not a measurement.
{"subject": "A step of wet etching: the Ga–O bond of Ga(OH)₂(H₂O)–OIn(OH)₂(H₂O), attacked in water by HF with H₃O⁺, with 3 further water molecules", "context": "The cluster is a free molecule that stands for one site of an oxide of In, Ga, Zn or Sn, such as IGZO or ITO, with no lattice to hold it. A metal starts with at most four neighbours here, fewer than it has in many solids, and so may react far more easily than its film. Its levels include its uptake of water, which is taken to be fast, so they aren't like for like with a nonmetal's. It can take up only the case's own few waters, which it shares with any second metal, so it may still have too few. The etchant is met in acidified HF. Clusters and etchants are crossed systematically, so this needn't be a workable etch, and one step's rate isn't a film's etch rate.", "cluster_smiles": "[OH][In]([OH])(<-[OH2])[O:2][Ga:1]([OH])([OH])<-[OH2]", "etchant_smiles": "[FH:3].[OH3+]", "numbered_atoms": "1 is the centre, 2 leaves it, and 3 or an atom like it attacks. Protons on N, O, S and halogens are free to move, so the names are of the starting forms.", "total_charge": 1, "method": {"search": "A learned potential (OrbMol-v2), with a correction for the solvent that we fitted to DFT, searched at random for the complexes, intermediates and saddles, with protons passing directly or by way of the other molecules. It kept only paths on which the named etchant breaks the named bond, though a water may bind the centre too, and which leave the cluster's other bonds whole. So an attack by another of the molecules, on another bond or on a capping group may be faster. It also left out structures with a further bridge to a metal, which can be much lower. Most of that search ran on a quicker network that we taught to copy the potential, which then refined the lowest. A second search tried more of the waters on each metal, and other ways of sharing them and their protons, at the minima and saddles of the likelier paths, and a third did so again at those that then seemed to decide the barrier. DFT converged those that seemed clearly lower, and ωB97M-V chose among them. B3LYP-D4 binds each of a metal's ligands about 10 kJ/mol more weakly than ωB97M-V. That, and its liking for H₃O⁺, were then allowed for in choosing those forms, the paths and the side wells. All structures are closed shells, so no path by way of radicals, or of the solid's own electrons and holes, was searched.", "structures_and_vibrations": "B3LYP-D4 in PySCF, in a C-PCM continuum of water with SMD's radii (but at least 2 Å for metals), then converged the lowest candidates, followed each saddle downhill to both its ends by relaxations in short steps, and gave the vibrations, by differences of its forces. Its basis is def2-SVP on H to F, and def2-TZVP on heavier atoms without the main groups' f functions, with diffuse functions on N, chalcogens and halogens. Every structure, vibration and energy here is from DFT or beyond. ", "energies": "Final energies are single points by PySCF, in the def2-TZVPD basis with density fitting, in SMD's continuum of water at 25 °C, with SMD18's radii for Br and I and at least 2 Å for each metal. Elements past Kr have def2's scalar-relativistic core potentials, and there is no other relativity, no spin–orbit coupling and no counterpoise correction. The second continuum is C-PCM, with 1.2 times the van der Waals radii (1.32 Å for H, and at least 2.4 Å for metals) and no surface tensions. The values in a vacuum are on the same structures. There most ions with two or more negative charges don't bind their last electrons, which only the basis holds in. CCSD(T) is a composite estimate of its basis limit in a vacuum, with ωB97M-V's solvation energy added: Hartree–Fock in quadruple zeta, MP2's correlation extrapolated from triple and quadruple zeta (both by PySCF), and Psi4's DLPNO-CCSD(T) less its local MP2 in triple zeta, with its normal cut-offs, but for a tight one on pairs and looser ones on triples. The bases are jun-cc-pV(n+d)Z for H, B to F and Al to Cl, cc-pwCVnZ for the d block, and aug-cc-pwCVnZ less its highest diffuse shell for the heavier p block, with core potentials from Cu on. The d block's outer cores and the heavier p block's d shells are correlated, and other cores are frozen. On 14 small reactions of ours, the local approximation was 0.014 eV (0.6% of their mean size) from canonical CCSD(T) on average, and at most 0.04 eV (3%), and bound every complex a little too weakly.", "charges_and_bond_orders": "Charges, Wiberg's bond orders (both in intrinsic atomic orbitals) and frontier levels are ωB97M-V's in SMD. Atoms are numbered by their lines in that point's own structure, and angles are in degrees.", "free_energies": "A free energy adds to each method's energy the zero-point and thermal terms of a rigid rotor and harmonic oscillator, with Grimme's free-rotor entropy for soft modes, at 1 mol/L. Each state is the lowest arrangement that was found for it, with no symmetry number or entropy of conformers, so values are for one bond. Changes of conformer and of hydrogen bonds, the moves of protons away from an intermediate's centre or within the reactants' and products' complexes, and a metal's uptake of water are all taken to be fast.", "barriers_and_rates": "The barrier is the largest rise in free energy along the path, from the separate reactants, their complex, or any intermediate that is reached before that rise's top. B3LYP-D4, with estimated thermal terms, judges which minima off the path are so reached. But where such a minimum seemed deep enough to raise the barrier, and its way in lay within about 30 kJ/mol of that top, ωB97M-V at 25 °C settles it for all methods. Every method's barrier is along the path that is lowest by ωB97M-V, which needn't be its own lowest. Rates are Eyring's, with no tunnelling or recrossing. The continuum is that of pure water at 25 °C at every temperature, which is a rough stand-in for a hot or concentrated bath, and its own entropy is counted in the energy. Bringing molecules together costs a gas's entropy here, so a barrier from the separate reactants probably grows too fast with temperature, by roughly 15 kJ/mol in 100 K, and these rates give no reliable activation energy."}, "known_errors": "These calculations missed their check against measurements, in every method. On 31 measured rates of molecules in water, ωB97M-V's barriers are 13 kJ/mol (17%) off on average, which is over a hundredfold in rate. It orders 49 of 53 clearly different pairs of molecules' rates rightly, but its differences are about as far off as the measured ones are large. Against 19 etch rates of Si, Ge and their compounds, each taken as one site's barrier, it's 27 kJ/mol (30%) off, and orders only 16 of 21 clear pairs rightly, so it doesn't predict selectivities. Its 22 activation energies are 30 kJ/mol (51%) too low on average. No molecule tested an oxidation, fluoride's attack on Si, or any bond of Si or Ge but Si–O, and nothing tested HfO₂, ZrO₂, a low-k film or any III–V compound but AlN. For metals, ωB97M-V's barriers are 15 kJ/mol (29%) too low on average for eight exchanges on dissolved Al and Ga. Against nine etch rates of metals' oxides they are 44 (54%) too low, and order only 8 of 14 clear pairs rightly. In our own tests, three new searches in place of the one, with an earlier and less thorough way of following them up, moved 102 barriers by 4 kJ/mol (6%) on average, 13 of them by over 10, and by at most 26. Converging and vibrating the structures again in a triple-zeta basis on every atom moved 21 smaller cases' barriers by 1.2 kJ/mol (1.4%) on average, and by at most 4. The forces leave out the grid's response. Adding it, on a finer grid, moved 34 structures' free energies by 0.3 kJ/mol on average (0.4% of a typical barrier), and by at most 3.", "separate_reactants": {"about": "The zero of every level is the cluster alone at 1 mol/L, and the etchant together with its waters at 1 mol/L, each in the continuum. That leaves out the coming together of HF and H₃O⁺ from a dilute bath, whose free energy is +21 kJ/mol by ωB97M-V at 1 mol/L, from three waters round each. The cluster's form has OH(Ga) and OH(Ga)(In) in place of the named form's O(Ga)(In) and OH₂(Ga), since none was found that is clearly lower by ωB97M-V. Its metal has taken up no more water there, so the other levels include any that it then binds.", "cluster": {"centre": "Ga2", "centre's_charge": 1.39, "centre's_neighbours": [{"atoms": "Ga2–O5", "group": "OH(In), which leaves", "length_ang": 1.93, "bond_order": 0.48, "charge": -0.87, "hydrogen_bonds_accepted": 0}, {"atoms": "Ga2–O1", "group": "OH", "length_ang": 1.85, "bond_order": 0.65, "charge": -0.91, "hydrogen_bonds_accepted": 1, "angle_from_the_leaving_atom": 103}, {"atoms": "Ga2–O3", "group": "OH", "length_ang": 1.869, "bond_order": 0.61, "charge": -0.88, "hydrogen_bonds_accepted": 1, "angle_from_the_leaving_atom": 99}, {"atoms": "Ga2–O4", "group": "OH", "length_ang": 1.834, "bond_order": 0.71, "charge": -0.93, "hydrogen_bonds_accepted": 0, "angle_from_the_leaving_atom": 111}], "highest_filled_eV": -10.788, "lowest_empty_eV": -0.016}, "etchant_with_its_waters": {"molecules": "HF + H₃O⁺ + 3 H₂O", "highest_filled_eV": -12.274, "imaginary_modes_counted_as_real_per_cm": ["30i"]}}, "mechanism": "binding first: the metal takes a new group, beside its waters or in place of one, and the bond breaks afterwards", "lowest_path_found": [{"point": "the reactants' complex", "molecules": "GaInH₁₄O₉²⁺ + F⁻ + 2 H₂O", "free_energy_at_25_C_kJ_per_mol": {"ωB97M-V": -118.0, "PBE0-D3(BJ)": -105.9, "r²SCAN-D4": -117.7, "LC-ωPBE-D3(BJ)": -112.0, "ωB97M-V in C-PCM": -129.9}, "energy_without_thermal_terms_by_ωB97M-V_kJ_per_mol": -200.6, "centre": "Ga6", "centre's_charge": 1.39, "centre's_neighbours": [{"atoms": "Ga6–O5", "group": "OH(In), which leaves", "length_ang": 1.92, "bond_order": 0.49, "charge": -0.85, "hydrogen_bonds_accepted": 0}, {"atoms": "Ga6–O7", "group": "OH", "length_ang": 1.866, "bond_order": 0.61, "charge": -0.88, "hydrogen_bonds_accepted": 1, "angle_from_the_leaving_atom": 96}, {"atoms": "Ga6–O8", "group": "OH", "length_ang": 1.829, "bond_order": 0.73, "charge": -0.92, "hydrogen_bonds_accepted": 0, "angle_from_the_leaving_atom": 113}, {"atoms": "Ga6–O9", "group": "OH", "length_ang": 1.863, "bond_order": 0.62, "charge": -0.88, "hydrogen_bonds_accepted": 1, "angle_from_the_leaving_atom": 105}]}, {"point": "saddle 1", "what": "Between the two ends of its descents, Ga6–F10 forms.", "unstable_mode_per_cm": "96i", "that_mode_mostly_changes": ["Ga6–F10"], "free_energy_at_25_C_kJ_per_mol": {"ωB97M-V": -94.1, "PBE0-D3(BJ)": -73.1, "r²SCAN-D4": -92.2, "LC-ωPBE-D3(BJ)": -82.4, "ωB97M-V in C-PCM": -100.6}, "energy_without_thermal_terms_by_ωB97M-V_kJ_per_mol": -174.5, "centre": "Ga6", "centre's_charge": 1.33, "centre's_neighbours": [{"atoms": "Ga6–O5", "group": "OH(In), which leaves", "length_ang": 1.925, "bond_order": 0.48, "charge": -0.85, "hydrogen_bonds_accepted": 0}, {"atoms": "Ga6–O7", "group": "OH", "length_ang": 1.892, "bond_order": 0.58, "charge": -0.9, "hydrogen_bonds_accepted": 1, "angle_from_the_leaving_atom": 95}, {"atoms": "Ga6–O8", "group": "OH", "length_ang": 1.882, "bond_order": 0.58, "charge": -0.89, "hydrogen_bonds_accepted": 1, "angle_from_the_leaving_atom": 111}, {"atoms": "Ga6–O9", "group": "OH", "length_ang": 1.842, "bond_order": 0.7, "charge": -0.94, "hydrogen_bonds_accepted": 0, "angle_from_the_leaving_atom": 116}, {"atoms": "Ga6–F10", "group": "F", "length_ang": 2.466, "bond_order": 0.17, "charge": -0.67, "hydrogen_bonds_accepted": 1, "angle_from_the_leaving_atom": 81}], "other_imaginary_modes_counted_as_real_per_cm": ["37i"]}, {"point": "intermediate 1", "what": "an intermediate with the bond whole, and a new group other than water on the metal", "molecules": "GaInH₁₂O₈F⁺ + 3 H₂O", "free_energy_at_25_C_kJ_per_mol": {"ωB97M-V": -120.5, "PBE0-D3(BJ)": -105.4, "r²SCAN-D4": -116.8, "LC-ωPBE-D3(BJ)": -110.9, "ωB97M-V in C-PCM": -138.7}, "energy_without_thermal_terms_by_ωB97M-V_kJ_per_mol": -205.8, "centre": "Ga6", "centre's_charge": 1.44, "centre's_neighbours": [{"atoms": "Ga6–O5", "group": "OH(In), which leaves", "length_ang": 1.885, "bond_order": 0.53, "charge": -0.85, "hydrogen_bonds_accepted": 0}, {"atoms": "Ga6–O8", "group": "OH", "length_ang": 1.843, "bond_order": 0.66, "charge": -0.89, "hydrogen_bonds_accepted": 1, "angle_from_the_leaving_atom": 108}, {"atoms": "Ga6–O9", "group": "OH", "length_ang": 1.858, "bond_order": 0.6, "charge": -0.84, "hydrogen_bonds_accepted": 2, "angle_from_the_leaving_atom": 101}, {"atoms": "Ga6–F10", "group": "F", "length_ang": 1.82, "bond_order": 0.59, "charge": -0.63, "hydrogen_bonds_accepted": 0, "angle_from_the_leaving_atom": 109}]}, {"point": "saddle 2", "what": "Between the two ends of its descents, Ga6–O5 breaks.", "unstable_mode_per_cm": "71i", "that_mode_mostly_changes": ["O5–Ga6"], "free_energy_at_25_C_kJ_per_mol": {"ωB97M-V": -91.4, "PBE0-D3(BJ)": -70.9, "r²SCAN-D4": -86.8, "LC-ωPBE-D3(BJ)": -79.5, "ωB97M-V in C-PCM": -101.2}, "energy_without_thermal_terms_by_ωB97M-V_kJ_per_mol": -171.7, "centre": "Ga6", "centre's_charge": 1.38, "centre's_neighbours": [{"atoms": "Ga6–O5", "group": "OH(In), which leaves", "length_ang": 2.904, "bond_order": 0.09, "charge": -0.93, "hydrogen_bonds_accepted": 1}, {"atoms": "Ga6–O7", "group": "OH", "length_ang": 1.869, "bond_order": 0.6, "charge": -0.88, "hydrogen_bonds_accepted": 1, "angle_from_the_leaving_atom": 83}, {"atoms": "Ga6–O8", "group": "OH", "length_ang": 1.879, "bond_order": 0.56, "charge": -0.84, "hydrogen_bonds_accepted": 2, "angle_from_the_leaving_atom": 78}, {"atoms": "Ga6–O9", "group": "OH", "length_ang": 1.842, "bond_order": 0.69, "charge": -0.95, "hydrogen_bonds_accepted": 0, "angle_from_the_leaving_atom": 70}, {"atoms": "Ga6–F10", "group": "F", "length_ang": 1.85, "bond_order": 0.54, "charge": -0.66, "hydrogen_bonds_accepted": 0, "angle_from_the_leaving_atom": 172}]}, {"point": "the products' complex", "molecules": "InH₁₁O₆²⁺ + GaH₃O₃F⁻ + 2 H₂O", "free_energy_at_25_C_kJ_per_mol": {"ωB97M-V": -111.7, "PBE0-D3(BJ)": -98.9, "r²SCAN-D4": -109.2, "LC-ωPBE-D3(BJ)": -102.3, "ωB97M-V in C-PCM": -130.4}, "energy_without_thermal_terms_by_ωB97M-V_kJ_per_mol": -191.9, "centre": "Ga6", "centre's_charge": 1.43, "centre's_neighbours": [{"atoms": "Ga6–O5", "group": "OH₂(In), which leaves", "length_ang": 3.721, "bond_order": 0, "charge": -0.73, "hydrogen_bonds_accepted": 0}, {"atoms": "Ga6–O7", "group": "OH", "length_ang": 1.853, "bond_order": 0.62, "charge": -0.87, "hydrogen_bonds_accepted": 1}, {"atoms": "Ga6–O8", "group": "OH", "length_ang": 1.851, "bond_order": 0.64, "charge": -0.89, "hydrogen_bonds_accepted": 1}, {"atoms": "Ga6–O9", "group": "OH", "length_ang": 1.872, "bond_order": 0.57, "charge": -0.85, "hydrogen_bonds_accepted": 2}, {"atoms": "Ga6–F10", "group": "F", "length_ang": 1.829, "bond_order": 0.58, "charge": -0.64, "hydrogen_bonds_accepted": 0}]}], "barrier": {"at_25_C_kJ_per_mol": {"ωB97M-V": 29.1, "PBE0-D3(BJ)": 35.0, "r²SCAN-D4": 30.9, "LC-ωPBE-D3(BJ)": 32.5, "ωB97M-V in C-PCM": 37.5}, "range_over_the_methods_kJ_per_mol": 8.4, "that_range_as_percent_of_ωB97M-V's_barrier": 29, "by_ωB97M-V_it_runs": "from intermediate 1 to saddle 2", "its_parts_by_ωB97M-V_kJ_per_mol": {"energy_in_a_vacuum": 184.2, "the_continuum": -150.2, "zero_point_energy": -4.3, "thermal_enthalpy": 0.2, "minus_T_times_entropy": -0.9}, "the_same_rise_by_the_structures'_B3LYP-D4_kJ_per_mol": 38.6}, "rates": [{"celsius": 25, "barrier_by_ωB97M-V_kJ_per_mol": 29.1, "log10_of_the_rate_per_second_with_1_mol_per_L_of_etchant_with_its_parts_together": {"ωB97M-V": 7.7, "PBE0-D3(BJ)": 6.7, "r²SCAN-D4": 7.4, "LC-ωPBE-D3(BJ)": 7.1, "ωB97M-V in C-PCM": 6.2}}, {"celsius": 80, "barrier_by_ωB97M-V_kJ_per_mol": 29.0, "log10_of_the_rate_per_second_with_1_mol_per_L_of_etchant_with_its_parts_together": {"ωB97M-V": 8.6, "PBE0-D3(BJ)": 7.7, "r²SCAN-D4": 8.3, "LC-ωPBE-D3(BJ)": 8.1, "ωB97M-V in C-PCM": 7.3}}], "net_reaction": {"about": "That bond's reaction with the neutral reagent, between separate molecules in the continuum with no explicit water, each at 1 mol/L but for water, which is pure. The form of [OH][Ga]([OH])(<-[OH2])[O][In]([OH])([OH])<-[OH2] that is used has OH(Ga) and OH(Ga)(In) in place of the named form's O(Ga)(In) and OH₂(Ga), since none was found that is clearly lower by ωB97M-V. Against eight measured equilibria, ωB97M-V's net reactions are 28 kJ/mol (109%) too favourable for the four in which HF replaces a borate's OH, and 6 (47%) off on average for the rest. Against the NBS tables (Wagman et al., J. Phys. Chem. Ref. Data 11, Suppl. 2, 1982), ωB97M-V in SMD hydrates a lone HF 14 kJ/mol (43%) too weakly, and a water 4 kJ/mol (16%) too strongly, which by itself makes the side with HF too high.", "smiles": "F + [OH][Ga]([OH])(<-[OH2])[O][In]([OH])([OH])<-[OH2] >> [OH][Ga]([OH])(<-[OH2])[F] + [OH][In]([OH])([OH])<-[OH2]", "free_energy_at_25_C_kJ_per_mol": {"ωB97M-V": -8.2, "PBE0-D3(BJ)": -3.1, "r²SCAN-D4": -3.5, "LC-ωPBE-D3(BJ)": -7.9, "CCSD(T)": -7.7, "ωB97M-V in C-PCM": 2.6}, "energy_without_thermal_terms_by_ωB97M-V_kJ_per_mol": 22.5}, "other_saddles_or_held_points": {"about": "These are the structures' own B3LYP-D4 energies, with no thermal terms, above the reactants' complex. None is on the paths above.", "list": [{"between": ["intermediate 1", "an intermediate with the bond whole, and a new group other than water on the metal"], "is_a_saddle": true, "energy_kJ_per_mol": 54.5, "changing_bonds_ang": ["O–H 1.30", "O–H 1.07", "O–H 1.14", "O–H 1.43"]}, {"between": ["the products' complex", "an intermediate with the bond whole, and a new group other than water on the metal"], "is_a_saddle": true, "energy_kJ_per_mol": 62.0, "changing_bonds_ang": ["O–H 1.24", "O–Ga 2.37", "O–H 1.18"]}]}, "starts_in_the_search": 10488, "series": ["Ga(OH)₂(H₂O) bound to a metal through O, in which what changes is the group that leaves", "Ga(OH)₂(H₂O)–OIn(OH)₂(H₂O) with each etchant"], "structures_ang": {"the separate cluster": ["O -1.987 -0.583 0.917", "Ga -0.627 -1.515 0.079", "O 0.881 -1.516 1.182", "O -0.945 -3.170 -0.645", "O -0.030 -0.272 -1.271", "In 0.489 1.699 -0.593", "O 1.682 2.751 -1.837", "O -1.184 2.180 0.454", "O 1.909 0.827 0.859", "H -1.589 1.315 0.685", "H 0.701 -1.820 2.084", "H -1.794 -3.199 -1.111", "H 0.607 -0.650 -1.900", "H 1.179 3.491 -2.214", "H -2.852 -0.763 0.518", "H 1.988 1.332 1.686", "H 1.570 -0.108 1.108"], "the reactants' complex": ["O 0.911 -0.183 -1.841", "In 0.393 0.310 0.252", "O 2.303 -0.541 0.948", "O -1.523 1.186 -0.424", "O -0.598 -1.548 0.720", "Ga -2.288 -1.571 1.631", "O -1.671 -0.791 3.210", "O -3.061 -3.229 1.660", "O -3.336 -0.308 0.751", "F 2.743 1.574 -2.153", "O 4.279 0.152 -0.612", "O -1.397 0.562 -3.104", "O -0.022 0.981 2.315", "O 1.436 2.224 -0.113", "H 1.648 0.449 -2.117", "H 2.271 -1.507 1.050", "H -1.607 1.073 -1.402", "H -2.292 0.663 -0.020", "H -2.385 -0.475 3.783", "H -2.563 -3.850 2.213", "H -3.971 -0.704 0.136", "H 3.095 -0.333 0.349", "H 2.007 2.503 0.621", "H 0.141 0.014 -2.430", "H 3.781 0.697 -1.283", "H 4.669 -0.583 -1.109", "H -1.363 1.232 -3.806", "H -2.007 -0.120 -3.427", "H -0.410 1.871 2.354", "H -0.688 0.353 2.773", "H 2.035 2.096 -0.928", "H -0.530 -2.197 0.003"], "saddle 1": ["O 0.124 -1.841 1.073", "In -0.304 0.321 1.081", "O 1.643 0.909 1.840", "O -1.133 0.085 3.136", "O 0.506 0.581 -0.907", "Ga 1.858 -0.615 -1.578", "O 0.661 -1.616 -2.648", "O 2.319 -1.893 -0.276", "O 3.086 0.127 -2.732", "F 3.221 0.658 0.036", "O -1.431 -2.273 -1.160", "O -2.923 2.309 -0.727", "O -2.289 -0.179 0.244", "O -1.038 2.411 1.191", "H 1.041 -1.956 0.628", "H 2.382 0.800 1.067", "H -1.085 0.886 3.686", "H -0.716 -0.624 3.657", "H 1.087 -2.393 -3.039", "H 3.006 -1.477 0.271", "H 3.711 0.635 -2.193", "H 1.940 0.398 2.609", "H -1.715 2.570 0.478", "H -0.494 -2.258 0.424", "H -0.666 -2.070 -1.785", "H -1.934 -3.001 -1.552", "H -2.681 2.551 -1.636", "H -3.800 2.698 -0.578", "H -2.652 0.597 -0.247", "H -2.153 -0.924 -0.406", "H -0.341 3.078 1.076", "H 0.769 1.506 -1.033"], "intermediate 1": ["O 1.430 -0.112 2.635", "In -0.160 0.191 1.071", "O -1.572 0.400 2.581", "O 0.465 2.360 0.848", "O 1.486 -0.219 -0.299", "Ga 1.386 -1.022 -2.001", "O -0.560 -1.996 0.823", "O 0.945 0.285 -3.224", "O 0.097 -2.329 -1.715", "F 2.991 -1.786 -2.390", "O -2.361 -1.302 -2.066", "O -0.171 -0.196 4.743", "O -1.573 0.736 -0.562", "O 0.128 2.436 -1.845", "H 0.994 -0.196 3.533", "H -2.045 1.241 2.488", "H -0.824 0.106 4.045", "H 0.493 2.559 -0.125", "H -0.359 -2.274 -0.121", "H 1.611 0.379 -3.922", "H 0.331 -3.196 -2.078", "H 1.973 -0.907 2.504", "H -2.517 -1.039 -2.986", "H 1.352 2.549 1.195", "H -0.094 3.185 -2.416", "H 0.510 1.725 -2.433", "H -0.083 0.546 5.360", "H -1.485 -1.768 -2.069", "H -1.895 -0.018 -1.140", "H -1.135 1.389 -1.163", "H -1.486 -2.234 0.995", "H 2.127 0.509 -0.268"], "saddle 2": ["O -1.545 -1.288 -0.397", "In 0.484 -0.542 -0.836", "O 1.178 -2.491 -1.757", "O -0.157 -0.113 -2.924", "O 1.058 -1.068 1.079", "Ga -0.566 0.445 2.950", "O -1.970 -0.195 1.895", "O 0.328 1.800 2.002", "O 0.455 -0.791 3.855", "F -1.402 1.368 4.319", "O 2.842 1.766 0.948", "O -0.271 1.543 -0.498", "O -2.828 -0.246 -2.628", "O 2.462 0.388 -1.257", "H -2.183 -0.951 -1.066", "H 1.420 -3.158 -1.091", "H 1.963 1.749 1.410", "H 0.169 -0.741 -3.590", "H -2.634 -0.653 2.432", "H 0.160 2.668 2.400", "H 0.895 -1.306 3.156", "H -1.152 -0.139 -2.972", "H -1.229 1.614 -0.639", "H -1.792 -0.881 0.506", "H 0.527 -2.922 -2.337", "H 3.468 1.357 1.564", "H -3.357 -0.815 -3.209", "H -0.107 1.751 0.482", "H 1.932 -0.688 1.255", "H -3.305 0.599 -2.592", "H 2.465 0.994 -2.017", "H 2.690 0.944 -0.443"], "the products' complex": ["O -1.446 -0.542 -0.441", "In -0.142 0.744 -1.632", "O 1.218 1.133 0.082", "O -1.400 2.460 -0.872", "O 1.004 -1.157 -2.023", "Ga 1.286 -2.216 1.532", "O -0.370 -2.558 0.773", "O 0.940 -1.227 3.059", "O 2.306 -1.298 0.259", "F 2.164 -3.766 1.941", "O 0.049 1.208 2.505", "O -2.358 1.301 1.336", "O 0.817 1.857 -3.076", "O -1.665 0.237 -3.249", "H -0.999 -1.331 0.023", "H 0.758 1.272 0.957", "H 0.370 1.843 3.162", "H -1.897 2.194 -0.051", "H -0.337 -3.297 0.146", "H 1.702 -1.192 3.657", "H 3.261 -1.445 0.330", "H -2.062 -0.647 -3.164", "H -1.568 1.305 1.937", "H -1.910 -0.025 0.262", "H 1.774 0.315 0.219", "H 0.384 0.305 2.790", "H -3.146 1.424 1.886", "H 1.603 -1.328 -1.234", "H -2.062 2.772 -1.510", "H 1.455 2.452 -2.654", "H -1.314 0.285 -4.154", "H 1.586 -1.078 -2.797"]}, "run_times": ["search by a learned potential (OrbMol-v2) plus a model of solvation (32 atoms): 686 s on 32 vCPUs (AMD EPYC).", "convergence of saddles, with the descents to their ends, by B3LYP-D4 in C-PCM water, in PySCF, 9 runs (32 atoms): 613 to 1,228 s each on 16 vCPUs (AMD EPYC, Intel Xeon).", "relaxation of the lowest candidates by B3LYP-D4 in C-PCM water, in PySCF, 5 runs (32 atoms): 317 to 878 s each on 16 vCPUs (AMD EPYC, Intel Xeon).", "search by a learned potential (OrbMol-v2) plus a model of solvation, 7 runs (15 to 32 atoms): 79 to 1,427 s each on 16 vCPUs (AMD EPYC, Intel Xeon).", "vibrations by B3LYP-D4 in C-PCM water, in PySCF, 6 runs (32 atoms): 1,257 to 1,978 s each on 32 vCPUs (AMD EPYC, Intel Xeon).", "def2-TZVPD single points in PySCF, in four functionals in SMD water, and in ωB97M-V also in C-PCM and a vacuum, 11 runs (32 atoms): 1,028 to 1,788 s each on 8 vCPUs (AMD EPYC, Intel Xeon).", "relaxation of the lowest candidates by B3LYP-D4 in C-PCM water, in PySCF, 6 runs (17 atoms): 57 to 318 s each on 8 vCPUs (AMD EPYC, Intel Xeon).", "vibrations by B3LYP-D4 in C-PCM water, in PySCF, 3 runs (17 atoms): 321 to 349 s each on 16 vCPUs (AMD EPYC, Intel Xeon).", "def2-TZVPD single points in PySCF, in four functionals in SMD water, and in ωB97M-V also in C-PCM and a vacuum, 7 runs (2 to 17 atoms): 11 to 508 s each on 4 vCPUs (AMD EPYC).", "relaxation of the lowest candidates by B3LYP-D4 in C-PCM water, in PySCF, 8 runs (2 to 15 atoms): 12 to 165 s each on 4 vCPUs (AMD EPYC, Intel Xeon).", "vibrations by B3LYP-D4 in C-PCM water, in PySCF, 4 runs (2 to 15 atoms): 7 to 311 s each on 4 vCPUs (AMD EPYC).", "search by a learned potential (OrbMol-v2) plus a model of solvation, 3 runs (2 to 10 atoms): 11 to 211 s each on 4 vCPUs (AMD EPYC)."]}